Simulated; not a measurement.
{"formula": "Y2Pd5Cu5", "space_group": "Pmmm", "property": "plasma frequency and Fermi velocity", "method": {"name": "r²SCAN", "program": "The DFT code and BoltzTraP2 26.3.1", "known_error": "In our tests on 28 metals, its plasma frequencies missed the measured ones by 13% in the median and were mostly too high, most of all in the magnets Fe and FeSn, at 1.7 and 2.6 times the measured."}, "notes": ["BoltzTraP2 interpolated the bands from 1254 irreducible k-points. The sums over the Fermi surface are at 300 K, without spin–orbit coupling. The plasma frequency is Drude's, unscreened. All electrons are taken to have one mean free path λ, which isn't calculated. Correlations that make electrons heavier are left out."], "structure": {"cell": {"a": 4.043, "b": 5.382, "c": 8.905}, "sites": [["Y", "1a", 0, 0, 0], ["Y", "1g", 0, 0.5, 0.5], ["Pd", "1d", 0.5, 0, 0.5], ["Pd", "4v", 0.5, 0.2495, 0.2399], ["Cu", "1f", 0.5, 0.5, 0], ["Cu", "2q", 0, 0, 0.3314], ["Cu", "2r", 0, 0.5, 0.1527]], "relaxed_in": "r²SCAN", "starting_structure": "a guess, made by putting other elements into another crystal's structure, and relaxing or resizing it with learned potentials"}, "values": {"plasma_frequency_eV": 4.22, "rms_fermi_velocity_1e5_m_per_s": 5.7, "resistivity_times_mean_free_path_1e-16_ohm_m2": 16.7, "lowest_plasma_frequency_eV": 3.5, "highest_plasma_frequency_eV": 5.38, "resistivity_times_mean_free_path_along_best_axis_1e-16_ohm_m2": 10.9, "resistivity_times_mean_free_path_along_worst_axis_1e-16_ohm_m2": 22.8}, "ground_state": {"method": "r²SCAN", "program": "dft", "energy_above_hull_meV_per_atom": 84, "magnetic_order": "none"}, "notes_on_the_results": {"notes": ["The plasma frequency is 5.38 eV along a, 3.51 along b and 3.50 along c, with a root mean square of 4.22. On their own k-mesh, these sums have 0.34 states per eV and atom at the Fermi level.", "The resistivity times λ is 10.9 × 10⁻¹⁶ Ω m² along a, 22.6 along b and 22.8 along c, with a harmonic mean of 16.7.", "The remaining notes are on the crystal's structure and ground state.", "Another structure of this formula, one from Alexandria in space group Pmmm too but with its atoms arranged differently, lies 46 meV per atom below the crystal."]}, "run_times": {"this_property": ["r²SCAN single point with band energies, 8 runs (12 atoms, 240 k-points): from 8 s (bands at 80 k-points) to 30 s (bands at 486 k-points) on 16 vCPUs, summing to 2.3 min.", "BoltzTraP2, band interpolation and Boltzmann transport, 4 runs (12 atoms, 7 bands): from 4 s (195 irreducible k-points) to 9 s (1,254 irreducible k-points) on 4 vCPUs (AMD EPYC), summing to 22 s.", "Together these used 38 vCPU-minutes."]}}